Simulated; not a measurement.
{"formula": "V8Al3", "space_group": "C2/m", "property": "electric field gradients and quadrupole couplings", "method": {"name": "r²SCAN", "program": "dft", "known_error": "In our tests on 74 crystals, none a known magnet or with a U, 83 quadrupole couplings lay typically 10% from the measured ones, but small ones can be far off, and in four salts with nearly degenerate d orbitals Fe's Mössbauer splittings were mostly 1.6 to 3 times too large."}, "notes": ["The gradients are for atoms at rest. Vzz is the tensor's principal value of largest size. A coupling is the size of eQVzz/h, for the isotope's tabulated quadrupole moment Q (Stone, IAEA, INDC(NDS)-0833, 2021). A site's number counts its element's sites in the structure's order.", "The gradients are those of the magnetic state, whose order, uneven filling of the orbitals or slight distortion can give a site a gradient or an asymmetry that the structure's symmetry forbids. Where it makes a site's atoms differ, the largest is given. An NQR line leaves out the hyperfine field of that order, which would split it.", "The remaining notes are on the crystal's structure and ground state.", "r²SCAN can give a metal moments that are too large, or that the real one lacks, and can choose the wrong order."], "values": {"sites": {"V1": {"Vzz_1e21_V_per_m2": 1.02, "asymmetry": 0.16, "isotope": "51V", "quadrupole_coupling_size_MHz": 1.28, "highest_NQR_line_MHz": 0.275}, "V2": {"Vzz_1e21_V_per_m2": -1.82, "asymmetry": 0.21, "isotope": "51V", "quadrupole_coupling_size_MHz": 2.29, "highest_NQR_line_MHz": 0.489}, "V3": {"Vzz_1e21_V_per_m2": 3.01, "asymmetry": 0.7, "isotope": "51V", "quadrupole_coupling_size_MHz": 3.79, "highest_NQR_line_MHz": 0.77}, "V4": {"Vzz_1e21_V_per_m2": 0.9, "asymmetry": 0.59, "isotope": "51V", "quadrupole_coupling_size_MHz": 1.14, "highest_NQR_line_MHz": 0.235}, "Al1": {"Vzz_1e21_V_per_m2": 1.18, "asymmetry": 0.11, "Vzz_axis": "along c (towards a neighbouring Al)", "isotope": "27Al", "quadrupole_coupling_size_MHz": 4.18, "highest_NQR_line_MHz": 1.25}, "Al2": {"Vzz_1e21_V_per_m2": 1.13, "asymmetry": 0.37, "Vzz_axis": "along c (towards a neighbouring Al)", "isotope": "27Al", "quadrupole_coupling_size_MHz": 4.02, "highest_NQR_line_MHz": 1.18}}}, "structure": {"cell": {"a": 27.333, "b": 4.317, "c": 2.573, "beta": 93.36}, "sites": [["V", "4i", 0.0915, 0, 0.5477], ["V", "4i", 0.1842, 0, 0.4681], ["V", "4i", 0.2701, 0, 0.1857], ["V", "4i", 0.4548, 0, 0.4305], ["Al", "2a", 0, 0, 0], ["Al", "4i", 0.3644, 0, 0.9329]], "relaxed_in": "r²SCAN", "starting_structure": "a calculated one from the Alexandria database"}, "ground_state": {"method": "r²SCAN", "program": "dft", "energy_above_hull_meV_per_atom": 105, "magnetic_order": "antiferromagnetic"}, "notes_on_the_results": {"notes": ["By Löwdin's projections, Al1's p orbital along the axis of Vzz holds 0.75 electrons, and the two across it 0.93 each on average; Al2's p orbital along the axis of Vzz holds 0.78 electrons, and the two across it 0.95 each on average. These counts move charge from anions to cations, so they compare only between sites with like neighbours, and to about 0.03 electron. In our tests an imbalance of under 0.2 electron followed the gradient poorly.", "At V1, V2, V3 and V4, a coarser mesh of k-points may change the gradient by up to a quarter, or by 0.04 × 10²¹ V/m² where it is small.", "The remaining notes are on the crystal's structure and ground state.", "The crystal's relaxation began in space group Immm with 11 atoms in the primitive cell, and didn't keep that symmetry."]}, "run_times": {"this_property": ["r²SCAN single point with electric field gradients, 2 runs (22 atoms, spin-polarised): 2.5 min (400 k-points) and 3.2 min (630 k-points) on 16 vCPUs (Intel Xeon).", "r²SCAN single point (22 atoms, 400 k-points, spin-polarised): 3.1 min on 16 vCPUs (Intel Xeon).", "Together these used 2.3 vCPU-hours."]}}